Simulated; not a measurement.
{"formula": "Sr2SnGe", "space_group": "P2_1/m", "property": "surface energy and work function", "of": {"face": "(1 0 0)", "termination": "Sn, with Sr at 0.47 Å beneath it as cut"}, "method": {"name": "r²SCAN on a slab", "program": "dft", "known_error": "In our r²SCAN tests, work functions were 0.2 eV too low on average and up to 0.7 (37 faces of 16 crystals), and five elements' mean surface energies within 21% of measurement; compounds' are untested."}, "notes": ["The surface stress is rough: in our test on one face of a metal, it went from 0.8 to 1.9 N/m with the mesh and the thickness.", "The cut breaks 14.5 Sr–Sn (3.43 Å), 4.8 Sr–Ge (3.60 Å) and 4.8 Sr–Sr (3.92 Å) bonds per nm², for the two new faces together.", "The slab is bare and stoichiometric. A learned potential (PET-OMat) chose its cut and starting positions, from which r²SCAN relaxed it. A reconstruction may have been missed, and no other thickness was tried.", "The values leave out spin–orbit coupling."], "structure": {"cell": {"a": 6.397, "b": 4.347, "c": 9.499, "beta": 105.3}, "sites": [["Sr", "2e", 0.1956, 0.25, 0.4261], ["Sr", "2e", 0.7142, 0.25, 0.9378], ["Sn", "2e", 0.6376, 0.25, 0.2853], ["Ge", "2e", 0.1352, 0.25, 0.7878]], "relaxed_in": "r²SCAN", "starting_structure": "a calculated one from the Alexandria database", "slab": {"atoms": 24, "thickness_A": 18.5, "surface_cell": {"a": 4.35, "b": 9.5, "gamma": 90.0}}}, "values": {"surface_energy_J_per_m2": 0.77, "work_function_eV": 3.41, "tensile_surface_stress_averaged_over_directions_N_per_m": 0.2, "outer_atoms_move_out_from_slab_middle_A": {"Sn": -0.02}}, "ground_state": {"method": "r²SCAN", "program": "dft", "energy_above_hull_meV_per_atom": 14, "magnetic_order": "none"}, "notes_on_the_results": {"notes": ["Another cut of this face gives 0.77 J/m²."]}, "run_times": {"this_property": ["The learned potential PET-OMat, first guess at the structure, which DFT may not use (8 atoms): 9 s on 4 vCPUs (AMD EPYC).", "The learned potential PET-OMat, screening and relaxations of candidate slabs, 3 runs (at most 112 atoms): from 23 s (1 face) to 1.9 min (14 faces) on 16 vCPUs, summing to 2.7 min.", "r²SCAN relaxation in a fixed cell, 5 runs (cell with vacuum): from 14 s (16 atoms, 54 k-points, 5 steps) to 42 s (24 atoms, 36 k-points, 4 steps) on 16 vCPUs, summing to 2.4 min.", "r²SCAN single point, 8 runs: from 11 s (8 atoms, 936 k-points) to 65 s (24 atoms, 78 k-points, cell with vacuum) on 16 vCPUs, summing to 4.6 min.", "Together these used 2.6 vCPU-hours.", "These runs were for 5 cuts of its faces together."]}}